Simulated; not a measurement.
{"material": "amorphous Hf₇₅Nb₂₅ oxide", "nominal_atomic_percent": {"Hf": 24.0, "Nb": 8.0, "O": 68.0}, "how_its_cells_were_made": "The learned potential PET-MAD-S 1.6 cooled 6 melts of about 100 atoms (starting temperature 4300 to 4500 K) at 94 to 99 K/ps, with its pressure corrected to DFT's, to 45% of their starting temperature, and then to 300 K in a few ps. VASP, in r²SCAN+rVV10 without spin, then relaxed each glass's atoms and volume at 0 K. Springs kept the hot anions from pairing. So fast a quench leaves more disorder than a real glass has, and the composition may really crystallise or unmix.", "cell": "Number 6 of 6. One cell's values scatter about the glass's.", "atoms_in_the_cell": {"Hf": 24, "Nb": 8, "O": 68}, "structure": {"method": "A learned potential's quench, last relaxed in r²SCAN+rVV10 by our DFT code.", "cubic_cell_side_angstrom": 10.893, "positions_angstrom": {"Hf": [[1.85, 8.69, 3.59], [4.34, 1.42, 10.58], [5.3, 9.16, 9.24], [6.52, 5.01, 4.05], [6.23, 10.49, 1.43], [10.27, 6.34, 0.79], [0.36, 7.96, 8.86], [5.19, 5.34, 8.9], [8.01, 0.89, 5.48], [8.92, 9.19, 10.75], [9.98, 8.99, 5.09], [6.51, 8.29, 4.31], [2.34, 3.96, 0.27], [9.98, 3.8, 4.25], [9.74, 4.29, 9.02], [4.52, 2.88, 5.68], [7.14, 3.55, 0.18], [5.18, 10.26, 6.45], [1.3, 9.88, 0.33], [8.02, 7.5, 7.41], [2.56, 1.29, 2.49], [3.09, 7.07, 0.29], [4.09, 6.61, 5.69], [6.47, 2.27, 8.15]], "Nb": [[9.79, 0.38, 2.24], [9.73, 0.41, 8.27], [6.35, 7.13, 1.01], [10.3, 3.26, 1.14], [1.54, 2.61, 8.02], [5.59, 2.25, 2.71], [0.2, 5.89, 6.68], [1.93, 0.46, 5.43]], "O": [[5.45, 3.77, 7.3], [2.69, 3.11, 6.71], [4.57, 6.83, 1.61], [1.25, 2.78, 1.7], [2.52, 7.18, 4.59], [6.82, 10.11, 5.13], [4.73, 8.64, 5.28], [5.49, 3.31, 9.82], [8.27, 7.95, 5.33], [0.42, 3.66, 10.4], [4.05, 6.13, 7.53], [8.46, 10.8, 9.48], [3.69, 0.79, 6.04], [10.33, 10.78, 0.41], [9.96, 2.19, 2.85], [1.37, 1.76, 4.31], [4.53, 0.64, 2.05], [8.54, 7.32, 0.92], [8.28, 10.24, 1.58], [3.78, 2.86, 1.18], [5.94, 8.91, 2.49], [4.45, 4.79, 4.84], [5.31, 0.81, 8.82], [6.64, 9.09, 7.67], [1.56, 5.81, 0.93], [4.01, 9.48, 7.84], [10.39, 2.19, 8.64], [1.04, 9.65, 5.39], [9.07, 8.18, 8.97], [0.58, 4.28, 7.79], [0.18, 10.02, 8.99], [10.22, 4.77, 2.32], [2.11, 8.41, 9.92], [4.84, 7.39, 10.0], [6.5, 5.55, 0.0], [10.32, 7.76, 6.79], [2.72, 2.54, 9.51], [9.35, 2.34, 5.32], [9.41, 10.46, 6.53], [6.88, 0.95, 3.1], [6.82, 8.85, 10.87], [6.45, 3.92, 2.13], [6.23, 1.7, 0.68], [1.12, 0.94, 7.19], [2.48, 0.58, 0.43], [6.14, 6.56, 5.34], [2.83, 10.52, 3.82], [3.5, 5.25, 10.2], [0.76, 10.72, 2.39], [0.48, 4.99, 5.09], [8.84, 2.19, 0.69], [6.03, 1.38, 6.27], [2.3, 8.58, 1.6], [9.09, 4.65, 0.14], [6.25, 3.01, 4.45], [8.4, 4.84, 4.52], [6.82, 6.28, 8.28], [3.91, 2.33, 3.75], [6.87, 6.61, 2.82], [4.81, 10.31, 10.82], [10.82, 8.13, 3.51], [9.32, 10.62, 3.99], [1.52, 6.78, 7.6], [8.17, 1.42, 7.44], [7.92, 3.43, 9.13], [9.31, 5.52, 7.4], [10.76, 8.26, 0.19], [10.62, 6.14, 9.68]]}}, "density": {"method": "The volume that VASP's r²SCAN+rVV10 gave after the learned potential's quench.", "known_error": "It was 4% from the measured density (root mean square) in 45 oxide glasses and dense films.", "g_per_cm3": 7.86}, "thermal_conductivity": {"method": "Calculated by the harmonic theory of Allen and Feldman, in r²SCAN+rVV10 without spin, by our plane-wave PAW DFT code. That relaxed the cell's atoms again at its volume, to 0.003 eV/Å, and found its force constants by perturbation theory, at 500 eV and Γ. They were interpolated to 4×4×4 wavevectors, with the long-ranged forces of the Born charges. A mode's diffusivity sums its couplings to the others by the heat flux, and we gave that sum's delta function a Gaussian's standard deviation of 1.1 meV, which is four spacings of the lower half of the modes. The modes have Bose–Einstein statistics, and the structure is frozen at every temperature. Anharmonicity, the long free paths of sound waves, any electrons' heat and a film's interfaces are left out.", "known_error": "It usually reads low, and it failed its check on films. For about 55 bulk oxide glasses at room temperature, it gave a median 0.8 of the measured value, and 0.65 to 1.1 for eight in ten. About a quarter of those were measured as diffusivities, which we multiplied by our own heat capacities. For 19 oxide and nitride films the median was 0.8 too, but that range was 0.5 to 1.6, and it predicted the changes between one laboratory's films no better than assuming none. In–Zn and In–Ga–Zn oxides read 0.45 to 0.75, and no oxide of Hf or Zr could be checked. Other temperatures are nearly unchecked, and the cold values can be much lower still, as Si₃N₄'s was at 100 K.", "at_300_k_w_per_m_k": 0.778, "along_x_y_and_z_at_300_k_w_per_m_k": [0.725, 0.825, 0.783], "by_temperature_w_per_m_k": {"100 K": 0.382, "150 K": 0.524, "200 K": 0.635, "250 K": 0.717, "300 K": 0.778, "400 K": 0.855, "500 K": 0.899, "600 K": 0.925}}, "dielectric_response": {"method": "Perturbation theory in r²SCAN+rVV10 by our DFT code, on a shifted 2×2×2 mesh, with the ions' part from the harmonic modes at Γ. One soft mode can dominate that part in a cell.", "known_error": "These weren't themselves checked against measurements. In 356 oxide cells both constants were a median 2% above those of a method in VASP, whose static constant erred by about 25% against measured oxides. That one was 1.6 to 1.8 times too high for five of nine films with much La or Zr, and only 0.4 to 0.6 of the four highest measured constants, those of Nb₂O₅, SrTa₂O₆, LaLuO₃ and a bismuth borate.", "electronic_dielectric_constant": 4.35, "static_dielectric_constant": 16.9, "mean_born_charges_e": {"Hf": 5.0, "Nb": 5.51, "O": -2.41}}, "run_times": ["r²SCAN+rVV10 relaxation, perturbation theory with a field and Allen–Feldman sums in our DFT code (100 atoms): 796 s on 16 vCPUs (AMD EPYC)."]}